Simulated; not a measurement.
{"formula": "GaSb", "space_group": "P4_2/mnm", "property": "Bader charges", "method": {"name": "r²SCAN+rVV10, with Bader's analysis of the density", "program": "our DFT code", "known_error": "In our tests on over 100 crystals, our DFT code's and VASP's mean charges of an element differed by 0.01 e in the median, and by about 0.3 e at most, in perchlorates, where our DFT code's match a calculation with all the electrons."}, "notes": ["A Bader charge is not an oxidation state: in a salt it's usually smaller, and in an alloy it also counts how the atoms share the space.", "Our own script averages the atoms' charges, and gives any maximum of the density on a bond between two like atoms of a non-metal or metalloid to those atoms.", "The values leave out spin–orbit coupling.", "The remaining notes are on the crystal's structure and ground state.", "With spin–orbit coupling a gap in r²SCAN+rVV10 is usually too narrow, so it needn't be nearer the real one than the gap without."], "caution": "The crystal's structure or ground state is in some doubt; see the notes after the results.", "structure": {"cell": {"a": 7.459, "c": 4.32}, "sites": [["Ga", "4f", 0.1751, 0.1751, 0], ["Sb", "4g", 0.1829, 0.8171, 0]], "relaxed_in": "r²SCAN+rVV10", "starting_structure": "a calculated one from the Alexandria database"}, "values": {"mean_charges_e": {"Ga": 0.38, "Sb": -0.38}, "mean_basin_volumes_Å3": {"Ga": 21.4, "Sb": 38.7}}, "ground_state": {"method": "r²SCAN+rVV10", "program": "our DFT code", "energy_above_hull_meV_per_atom": 92, "magnetic_order": "none"}, "notes_on_the_results": {"notes": ["The remaining notes are on the crystal's structure and ground state.", "The crystal lies 92 meV per atom above another structure of this formula, one from the Materials Project in space group F-43m.", "In r²SCAN+rVV10, a gap as narrow as this crystal's is often half the real one, or less."]}, "run_times": {"this_property": ["Our DFT code, r²SCAN+rVV10 single point with Bader charges (8 atoms, 160 k-points): 17 s on 4 vCPUs (AMD EPYC)."]}}